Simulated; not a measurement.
{"formula": "WFe4Ru", "space_group": "F-43m", "property": "optical response and colour of a metal", "method": {"name": "r²SCAN", "program": "dft", "known_error": "In our tests on 21 metals, its reflectance near 633 nm missed the measured one by 4 percentage points in the median, but by 19 to 28 in copper, TiN and AuAl₂, and in an earlier test by 38 in VN."}, "notes": ["The spectrum is that of independent particles, without local fields or spin–orbit coupling. The free electrons' damping isn't calculated, but taken as 0.1 eV. The transitions between bands are smeared by 0.1 eV, and their lifetimes, which would smooth peaks and dips, are left out.", "A reflectance is a flat surface's at normal incidence, and the colour is that of its mirror reflection in daylight. They and ε are means over polarisations. The film is free-standing and has that mean ε, and the sunlight is AM1.5G. The sphere is far smaller than the wavelength, and a value for a range is a mean over photon energy.", "These are the figures of the magnetic order that is given, and can change much with that order. The plasma energy and colour can be far off if the moments are false.", "The lowest plasmon is taken as the first energy at which ε₁ rises through zero with an ε₂ under 2, or under 5 if that zero is sharp. The strongest peak of energy loss can lie far higher. Over 8 eV ε₁ often grazes zero, so the plasmon can be many eV wide, and another zero could have counted. Its energy hasn't been tested against measurement.", "The remaining notes are on the crystal's structure and ground state.", "r²SCAN puts the magnetic metals Cr, Fe and Co too low in energy beside many of their compounds, so one that has been made can seem unstable, most of all where that element is among its competing phases.", "The magnetic orders were compared without spin–orbit coupling, which is strong on Ru, and can change which is lowest.", "r²SCAN can give a metal moments that are too large, or that the real one lacks, and can choose the wrong order."], "structure": {"cell": {"a": 6.696}, "sites": [["W", "4a", 0, 0, 0], ["Fe", "16e", 0.625, 0.625, 0.625], ["Ru", "4c", 0.25, 0.25, 0.25]], "relaxed_in": "r²SCAN", "starting_structure": "a calculated one from the Alexandria database"}, "values": {"unscreened_plasma_energy_of_free_electrons_eV": 3.07, "lowest_plasmon_eV": 9.93, "interband_onset_eV": null, "reflectance_percent": {"450 nm": 57, "550 nm": 62, "633 nm": 66, "650 nm": 65}, "permittivity_at_633_nm": {"ε1": -3.0, "ε2": 43}, "interband_ε2": {"0.5 eV": 105, "0.75 eV": 68, "1 eV": 35, "1.25 eV": 33, "1.5 eV": 37, "2 eV": 40, "3 eV": 21, "5 eV": 12}, "plasmonic_quality_−ε1/ε2_at_633_nm": 0.07, "colour_CIELAB": {"L*": 83, "a*": 1, "b*": 5, "C*": 5}, "sunlight_absorbed_by_an_opaque_piece_percent": 37, "daylight_through_a_10_nm_film_percent": 13, "absorption_of_a_small_sphere_in_water_um2_per_um3": {"400 to 700 nm": 10, "700 to 1350 nm": 3.4}, "mean_interband_ε2_from_800_to_2500_nm": 51}, "ground_state": {"method": "r²SCAN", "program": "dft", "energy_above_hull_meV_per_atom": 144, "magnetic_order": "ferrimagnetic"}, "notes_on_the_results": {"notes": ["The mean ε₁ first rises through zero at 1.05 eV, but with an ε₂ of 33 that is too damped to count as a plasmon. The lowest zero that is sharp, or has little loss, is the plasmon at 9.93 eV.", "Up to 8 eV, the mean ε₂ of the transitions between bands has a local peak of 44 at 1.8 eV. It is already over 1 at 0.3 eV, the lowest energy that is looked at, so no onset is given. A clear window, in which it stays under 1 just above the plasmon, is looked for only where the plasmon lies under 5 eV.", "The absorption of a small sphere of it in water has no strong, clear peak between 0.5 and 5 eV, but rises to 36 μm² per μm³ by 5 eV. The sphere's plasmon needs ε₁ near −3.5 and a small ε₂."]}, "run_times": {"this_property": ["r²SCAN single point with independent-particle optics (6 atoms, 11×11×11 k-mesh, 108 bands, k·p interpolation between the k-points, spin-polarised): 94 s on 4 vCPUs (AMD EPYC)."]}}